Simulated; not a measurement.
{"title": "HF turning OH into H₂O, on Ru(0001), with a quarter layer of O in hcp hollows (2×2) (after 1 HF)", "sort": "an anion's removal by an acid", "process": "chemical etching, by neutral molecules or atoms in a vacuum, with no ions, light or solvent", "equation": "*Ru + *OH + HF(g) → *Ru–F + H₂O(g)", "notation": "A star marks an atom that is bound to the rest of the solid, a dot a dangling bond, and (g) one molecule or atom in the gas. A cation is written with every halogen that touches it, shared ones included, and without its other anions, so that isn't its valence.", "surface": "Ru(0001), with a quarter layer of O in hcp hollows (2×2). The surface had already been through *Ru + *O + HF(g) → *Ru–F + *O–H. Each earlier step gave the lowest such product that a search found, whatever its barrier.", "molecules": ["HF, hydrogen fluoride"], "series": [{"series": "A molecule parts over two of the surface's atoms (the etchant: HF; the proton's relay: none; the earlier steps: 1 × HF on one anion; the atoms to which its halves are drawn: a cation and OH)", "what_changes": "the surface and its site", "here": "Ru(0001), with a quarter layer of O in hcp hollows (2×2); Ru and OH"}, {"series": "A molecule parts over two of the surface's atoms (the etchant: HX; the proton's relay: none; the surface: Ru(0001), with a quarter layer of O in hcp hollows (2×2); the earlier steps: 1 × HX on one O; the atoms to which its halves are drawn: Ru and OH)", "what_changes": "the halogen X", "here": "F"}], "method": {"slab": "The slab was cut from the bulk crystal, with 4 atomic layers. The lowest 2 are held at the bulk's places. For this record DFT relaxed all but the 32 held atoms of the slab's 70 (Ru₆₄HO₄F), in a periodic cell of 10.79 by 10.79 Å at 120° (1.01 nm²) that is 22.5 Å high.", "dft": "Plane-wave PAW DFT, with a cutoff of 570 eV (around which the plane waves fade out), a 3×3 mesh of k-points shifted from Γ by 0.5 and 0.5 of a step, Gaussian smearing of 0.2 eV and a dipole correction. Each gas is one molecule in a box, at the same cutoff. Structures were converged on r²SCAN+rVV10's own forces, to 0.03 eV/Å unless a doubt says otherwise, by our optimiser, in which a learned potential only chooses the next point. Each energy is then a single point with a search for lower electronic states, magnetic ones included. The values in rev-vdW-DF2 and RPBE are such single points on r²SCAN+rVV10's structures, and not those methods' own minima or saddles. RPBE has no dispersion term, so can put a state that dispersion binds, as it does a large adsorbed molecule, far too high.", "search": "Paths were searched with the potential PET-MAD (PET-MAD-S 1.6, learned from r²SCAN without spin), with D3(BJ) added. From 8 choices of reacting atoms it relaxed 107 poses with the bonds half made, tried to climb from 15 of them to saddles, and drove the bonds from 10 other starts, and found 9 paths, repeats included. The choices were of these sorts: over two bonded atoms; over two atoms that aren't bonded. One of the lowest paths was then tried in DFT. A lower path, or another reaction altogether, may exist. Any barrier between the gas and the path's start wasn't searched for in DFT. Beside those counts, a second search from 30 new starts, with another learned potential, offered DFT two further paths. The lowest product was also sought by a second search, from new starts. DFT also relaxed an adsorbed form that was built from a like step's. That gave the adsorbed complex.", "zero_point_terms": "They are harmonic, from the vibrations of 7 atoms at and around the reacting bonds, with all the others held."}, "known_errors": ["This sort of step hasn't been checked against measurements. Where 17 saddles from the same search were set against experiments, mostly for small molecules on silicon and metals, r²SCAN+rVV10's energy from the gas was off by 0.38 eV on average (70% of their mean size), and too low in 16. In a related check of 14 measured bonds of H, O, Cl and I atoms to metals, r²SCAN+rVV10 overbound by a mean 12% (28% in the four with a halogen), where RPBE erred by 5%.", "In a random 44 steps with a whole barrier, a harder search from another seed moved that by a mean 0.04 eV (3%), and lowered no highest saddle by over 0.05 eV, but in two it found only a barrier 0.3 or 0.5 eV (5 or 48%) higher. Of eight with a partial or stray path, it lowered one by 1.05 eV (75% of those barriers' mean). Of 11 with no barrier, it gave a saddle in one. ", "Energies are electronic ones, extrapolated to no smearing, with no zero-point, thermal or entropy terms and no spin–orbit coupling. They hold for this slab and coverage, and the slab's size wasn't varied for this case.", "A surface that earlier steps prepared may not be in its lowest form. "], "reacting_bonds": {"mechanism_searched": "The molecule's F goes to Ru. Its H goes to OH, which leaves as H₂O.", "site_and_mechanism": "over two atoms that aren't bonded", "bonds_to_form": ["Ru64–F71", "O65–H72"], "bonds_to_break": ["F71–H72"], "bonds_free_to_break_or_stay": ["O65–Ru49", "O65–Ru50"]}, "outcome": "No barrier was found along this path. DFT followed it downhill to the reacted state. It starts 0.15 eV below the reactants apart, with the gas's nearest atom 2.5 Å from one of the surface's. The gas can also stay whole, as the adsorbed complex, and the barrier from that is unknown. The step's largest rise is from the path's end to the products apart.", "values": [{"quantity": "barrier from the path's start to its end", "definition": "No saddle was found, in r²SCAN+rVV10. The other methods didn't test that.", "eV": {"r²SCAN+rVV10": 0.0}}, {"quantity": "largest rise", "definition": "Each method's own largest rise from one state to a later one, between the reactants and the products, among the states that it calculated. In r²SCAN+rVV10 it's from the path's end to the products apart. In r²SCAN+rVV10 its surface after the step lies 0.19 eV above the lowest product found, so a better way to the gas may need up to that much less.", "eV": {"r²SCAN+rVV10": 1.55, "rev-vdW-DF2": 1.37, "RPBE": 0.75}, "agreement": "The slab's 2 methods with dispersion span 0.18 eV, or 12% of r²SCAN+rVV10's value.", "zero_point_term_to_add_eV": {"r²SCAN+rVV10": -0.11}}, {"quantity": "adsorption energy", "definition": "The energy of the adsorbed complex less that of the reactants apart. It's negative where the gas binds, before it reacts. Only places near the reacting sites were searched.", "eV": {"r²SCAN+rVV10": -0.76, "rev-vdW-DF2": -0.58, "RPBE": -0.16}, "agreement": "The slab's 2 methods with dispersion agree on the sign, and span 0.18 eV, or 24% of r²SCAN+rVV10's value. RPBE, without dispersion, has the same sign as r²SCAN+rVV10.", "zero_point_term_to_add_eV": {"r²SCAN+rVV10": 0.05}}, {"quantity": "reaction energy", "definition": "The energy of the products apart less that of the reactants apart. It's negative where the step releases energy. The surface after was relaxed from this path's end, and may not be in its lowest form.", "eV": {"r²SCAN+rVV10": 0.38, "rev-vdW-DF2": 0.31, "RPBE": -0.01}, "agreement": "The slab's 2 methods with dispersion agree on the sign, and span 0.07 eV, or 18% of r²SCAN+rVV10's value.", "zero_point_term_to_add_eV": {"r²SCAN+rVV10": 0.01}}, {"quantity": "reaction energy to the lowest product found", "definition": "The same equation's energy, to the lowest product of a separate search over sites and conformers, which a learned potential proposed and DFT relaxed. No path to that product was calculated. This case's series take this value. Its route or site: over two atoms that aren't bonded. In it F71 is bonded to Ru64 and Ru61. The lowest product also has Ru49–F69 and Ru50–F69 formed, which its energy includes.", "eV": {"r²SCAN+rVV10": 0.2, "rev-vdW-DF2": 0.19, "RPBE": -0.01}, "agreement": "The slab's 2 methods with dispersion agree on the sign, and span 0.01 eV, or 5% of r²SCAN+rVV10's value."}, {"quantity": "reaction energy before anything leaves", "definition": "The energy of the path's end less that of the reactants apart.", "eV": {"r²SCAN+rVV10": -1.17, "rev-vdW-DF2": -1.06, "RPBE": -0.76}, "agreement": "The slab's 2 methods with dispersion agree on the sign, and span 0.11 eV, or 9% of r²SCAN+rVV10's value. RPBE, without dispersion, has the same sign as r²SCAN+rVV10.", "zero_point_term_to_add_eV": {"r²SCAN+rVV10": 0.12}}, {"quantity": "desorption energy of what leaves", "definition": "The energy of the products apart less that of the path's end. It includes the surface's relaxation afterwards, and no barrier to it was searched for. In r²SCAN+rVV10 its surface after the step lies 0.19 eV above the lowest product found, so a better way to the gas may need up to that much less.", "eV": {"r²SCAN+rVV10": 1.55, "rev-vdW-DF2": 1.37, "RPBE": 0.75}, "agreement": "The slab's 2 methods with dispersion agree on the sign, and span 0.18 eV, or 12% of r²SCAN+rVV10's value. RPBE, without dispersion, has the same sign as r²SCAN+rVV10.", "zero_point_term_to_add_eV": {"r²SCAN+rVV10": -0.11}}], "notes": ["The search met a form of the surface 0.02 eV below the one that it began from, and energies count from the lower. A state that doesn't share that form may be too high by about as much."], "states": {"about": "All of these are r²SCAN+rVV10's, unless a key names another method. An atom's number is its place in the cell, and a bonded neighbour is any atom within about 1.3 times the sum of the covalent radii, which at a saddle can be a mere contact. Energies count from the surface before the step, with any arriving gas far away. Stiff vibrations are the harmonic ones above 1300 cm⁻¹, of the atoms around the reacting bonds alone. Where a molecule has no bound empty level, its LUMO is a state of its box. A d band's centre is taken from 10 eV below the Fermi level to 5 eV above. The dipole is the whole cell's, and is positive where its positive end is on top.", "in_order": [{"state": "the surface before the step", "is": "a minimum", "lengths_Å": {"O65–Ru49": 2.13, "O65–Ru50": 2.12}, "stiff_vibrations_per_cm": [3761], "bonded_neighbours_Å": {"Ru49": "O65 2.13, 9 Ru at 2.53 to 2.88", "Ru50": "O65 2.12, 9 Ru at 2.52 to 2.88", "Ru64": "9 Ru at 2.55 to 2.71", "O65": "H70 0.97, Ru50 2.12, Ru49 2.13, Ru61 2.16"}, "bader_charges_e": {"Ru49": 0.18, "Ru50": 0.18, "Ru64": -0.02, "O65": -1.16}, "work_function_eV": 5.12, "d_band_centres_from_the_fermi_level_eV": {"Ru49": -1.83, "Ru50": -1.83, "Ru64": -1.72}, "dipole_e_Å": 0.01}, {"state": "the arriving gas", "is": "a molecule of HF", "lengths_Å": {"F71–H72": 0.92}, "stiff_vibrations_per_cm": [4095], "bonded_neighbours_Å": {"F71": "H72 0.92", "H72": "F71 0.92"}, "bader_charges_e": {"F71": -0.72, "H72": 0.72}, "homo_lumo_gap_eV": {"r²SCAN+rVV10": 9.73}}, {"state": "the adsorbed complex", "is": "a minimum off the path, the lowest that was found with the gas whole, which may lie at another site", "energy_eV": -0.76, "lengths_Å": {"F71–H72": 1.04, "H72–F69": 1.28, "F71–Ru53": 2.33}, "stiff_vibrations_per_cm": [1978, 3772], "bonded_neighbours_Å": {"Ru53": "O67 2.01, F71 2.33, 9 Ru at 2.55 to 2.89", "F69": "Ru54 2.08", "F71": "H72 1.04, Ru53 2.33", "H72": "F71 1.04"}, "bader_charges_e": {"Ru53": 0.4, "F69": -0.72, "F71": -0.75, "H72": 0.73, "sum over the atoms from the gas": -0.02}, "work_function_eV": 5.1, "dipole_e_Å": 0.01, "other_bonds_since_the_reactants": "Ru53–F71 formed"}, {"state": "the path's start", "is": "no minimum, but the point from which DFT's free relaxation began, as the potential's search placed it", "energy_eV": -0.15, "lengths_Å": {"Ru64–F71": 4.42, "O65–H72": 2.45, "F71–H72": 0.92, "O65–Ru49": 2.11, "O65–Ru50": 2.12}, "other_bonds_since_the_reactants": "Ru61–O65 parted"}, {"state": "the path's end", "is": "a minimum", "energy_eV": -1.17, "lengths_Å": {"Ru64–F71": 1.99, "O65–H72": 0.98, "F71–H72": 1.75, "O65–Ru49": 2.13, "O65–Ru50": 3.27}, "stiff_vibrations_per_cm": [1393, 3397, 3516], "bonded_neighbours_Å": {"Ru49": "O65 2.13, 9 Ru at 2.56 to 2.76", "Ru50": "9 Ru at 2.52 to 2.76", "Ru64": "F71 1.99, 9 Ru at 2.57 to 2.74", "O65": "H70 0.98, H72 0.98, Ru49 2.13", "F71": "Ru64 1.99", "H72": "O65 0.98"}, "bader_charges_e": {"Ru49": 0.21, "Ru50": 0.01, "Ru64": 0.3, "O65": -1.21, "F71": -0.68, "H72": 0.66}, "work_function_eV": 5.43, "dipole_e_Å": -0.18, "other_bonds_since_the_reactants": "Ru61–O65 parted"}, {"state": "the surface after the step", "is": "a minimum", "lengths_Å": {"Ru64–F71": 1.93}, "bonded_neighbours_Å": {"Ru49": "9 Ru at 2.55 to 2.78", "Ru50": "9 Ru at 2.53 to 2.77", "Ru64": "F71 1.93, 9 Ru at 2.57 to 2.75", "F71": "Ru64 1.93"}, "bader_charges_e": {"Ru49": 0.05, "Ru50": 0.0, "Ru64": 0.34, "F71": -0.62}, "work_function_eV": 5.97, "dipole_e_Å": -0.47}, {"state": "the leaving gas", "is": "a molecule of H₂O", "lengths_Å": {"O65–H72": 0.96}, "stiff_vibrations_per_cm": [1642, 3811, 3913], "bonded_neighbours_Å": {"O65": "H72 0.96, H70 0.96", "H72": "O65 0.96"}, "bader_charges_e": {"O65": -1.14, "H72": 0.57}, "homo_lumo_gap_eV": {"r²SCAN+rVV10": 7.22}}]}, "structures": {"about": "Positions in Å of the reacting groups and the atoms that hold them, with the vacuum along +z. The minima and saddles are r²SCAN+rVV10's. The slab is periodic in its plane, so two bonded atoms may be printed a cell apart.", "the path's start": "Ru49 1.36 0.79 12.36; Ru50 0.01 3.11 12.37; Ru64 -0.01 -1.51 12.28; O65 0.56 1.86 14.00; H70 1.34 2.33 14.40; F71 0.95 -0.29 16.42; H72 0.66 0.50 16.04", "the path's end": "Ru49 1.35 0.78 12.30; Ru50 -0.04 3.16 12.29; Ru64 0.00 -1.52 12.32; O65 1.07 0.92 14.40; H70 1.79 1.47 14.79; F71 0.14 -1.45 14.30; H72 0.94 0.02 14.77"}, "run_times": ["search for the lowest product with the learned potential PET-MAD and D3(BJ), 2 runs (70 to 72 atoms): 190 to 271 s each on 16 vCPUs (AMD EPYC).", "r²SCAN+rVV10 relaxation, with the learned potential PET-MAD choosing the steps, 14 runs (68 to 72 atoms): 100 to 611 s each on 16 vCPUs (AMD EPYC, AMD EPYC 9755, Intel Xeon).", "r²SCAN+rVV10 single point, with a search for lower electronic states, 16 runs (68 to 72 atoms): 643 to 1,830 s each on 16 vCPUs (AMD EPYC, AMD EPYC 9755, Intel Xeon).", "r²SCAN+rVV10 relaxation of a molecule in the DFT code, with the learned potential PET-MAD choosing the steps, 2 runs (2 to 3 atoms): 11 to 16 s each on 8 vCPUs (AMD EPYC).", "r²SCAN+rVV10 single point of a molecule in the DFT code, with a search for lower electronic states, 2 runs (2 to 3 atoms): 17 to 26 s each on 8 vCPUs (AMD EPYC, Intel Xeon).", "relaxations with the learned potential PET-MAD and D3(BJ), 2 runs (69 to 70 atoms): 139 to 182 s each on 8 vCPUs (AMD EPYC).", "search for the step's paths with the learned potential PET-MAD and D3(BJ) (72 atoms): 1,952 s on 16 vCPUs (AMD EPYC).", "starts for a second search with the learned potential PET-MAD and D3(BJ) (72 atoms): 222 s on 8 vCPUs (AMD EPYC).", "searches for saddles and their ends with a learned potential, and not DFT (72 atoms): 73 s on one shared H100.", "single points on a second search's paths with the learned potential PET-MAD and D3(BJ) (72 atoms): 81 s on 4 vCPUs (AMD EPYC).", "r²SCAN+rVV10 search for saddles and their ends in the DFT code, with the learned potential PET-MAD choosing the steps (72 atoms): 902 s on 16 vCPUs (Intel Xeon).", "first guesses at the step's saddles with the learned potential PET-MAD and D3(BJ) (72 atoms): 229 s on 16 vCPUs (AMD EPYC).", "relaxations with a learned potential, and not DFT (69 atoms): 19 s on one shared H100.", "checks of the proposed structures with the learned potential PET-MAD and D3(BJ) (72 atoms): 30 s on 8 vCPUs (AMD EPYC).", "rev-vdW-DF2 single point, with a search for lower electronic states, 2 runs (69 to 70 atoms): 601 to 890 s each on 16 vCPUs (AMD EPYC 9755, Intel Xeon).", "RPBE single point, with a search for lower electronic states, 2 runs (69 to 70 atoms): 351 to 711 s each on 16 vCPUs (AMD EPYC, AMD EPYC 9755).", "rev-vdW-DF2 single point of a molecule in the DFT code, with a search for lower electronic states, 2 runs (2 to 3 atoms): 9 to 25 s each on 8 vCPUs (AMD EPYC, Intel Xeon).", "RPBE single point of a molecule in the DFT code, with a search for lower electronic states, 2 runs (2 to 3 atoms): 6 to 13 s each on 8 vCPUs (AMD EPYC, Intel Xeon).", "rev-vdW-DF2 single points on 3 structures in the DFT code, with a search for lower electronic states (72 atoms): 1,926 s on 16 vCPUs (AMD EPYC 9755).", "RPBE single points on 3 structures in the DFT code, with a search for lower electronic states (72 atoms): 1,745 s on 16 vCPUs (AMD EPYC 9755).", "r²SCAN+rVV10 force constants by finite differences in the DFT code, 4 runs (69 to 72 atoms): 605 to 3,067 s each on 16 vCPUs (AMD EPYC, AMD EPYC 9755, Intel Xeon).", "r²SCAN+rVV10 force constants by finite differences in the DFT code, 2 runs (2 to 3 atoms): 25 to 74 s each on 8 vCPUs (AMD EPYC, Intel Xeon)."]}